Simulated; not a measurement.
{"formula": "Ag2SnTeS2", "space_group": "Imm2", "property": "self-trapping of a carrier as a small polaron", "of": {"carrier": "hole"}, "method": {"name": "r²SCAN+rVV10 supercell at one k-point, searched from several distortions in PBEsol, with the carrier's self-interaction avoided by taking its energy from an orbital of the distorted, neutral cell and its forces from a run with a twentieth of it", "program": "VASP 6.6.1, with our DFT code for the permittivities", "known_error": "In 34 cases in oxides and halides, of which only three were free holes, it agreed with measurement on whether a carrier traps itself."}, "notes": ["A starting distortion around a single atom was calculated for Ag, S and Te, and for no other element.", "The values leave out spin–orbit coupling.", "The remaining notes are on the crystal's structure and ground state.", "r²SCAN+rVV10 puts Cu's and Ag's filled d levels too high, so such a compound's gap is typically 0.6 to 1.1 eV too narrow, and can close."], "values": {"trapping_energy_eV": 0.0}, "structure": {"cell": {"a": 4.295, "b": 12.346, "c": 6.053}, "sites": [["Ag", "4d", 0, 0.3155, 0], ["Sn", "2a", 0, 0, 0.0825], ["Te", "2b", 0, 0.5, 0.284], ["S", "4d", 0, 0.1661, 0.286]], "relaxed_in": "r²SCAN+rVV10", "starting_structure": "a calculated one, made by putting other elements into a structure from the Materials Project or the Crystallography Open Database and relaxing it with the learned potential PET-OMat"}, "ground_state": {"method": "r²SCAN+rVV10", "program": "our DFT code", "energy_above_hull_meV_per_atom": 67, "magnetic_order": "none"}, "notes_on_the_results": {"notes": ["The supercell has 48 atoms, and its images lie 10.5 Å apart. In that cell, at one mean-value k-point, away from Γ, VASP relaxed five starting distortions with PBEsol, in which none bound the hole, and then the likeliest of them with r²SCAN+rVV10. In r²SCAN+rVV10, at that k-point, the undistorted cell's highest filled orbital is 54% on Ag and 45% on S, counting only what lies within spheres about the atoms.", "No self-trapped hole was found. From the likeliest starting structure it spread too far to count as localised in both functionals, even when the forces that it exerts on the atoms were artificially increased. So the trapping energy is given as 0. A large polaron, wider than the cell, isn't ruled out."]}, "run_times": {"this_property": ["Our DFT code, r²SCAN single point, 2 runs (6 atoms): 9 s (72 k-points) and 19 s (243 k-points) on 4 vCPUs.", "Our DFT code, r²SCAN single point with band energies, 4 runs (6 atoms, 135 k-points): from 8 s (bands at 8 k-points) to 14 s (bands at 5 k-points) on 4 vCPUs, summing to 43 s.", "Our DFT code, r²SCAN DFPT permittivity and Born charges with their ground state (6 atoms, 48 k-points): 2.9 min on 4 vCPUs (Intel Xeon 6975P-C).", "Our DFT code, r²SCAN DFPT Γ-point phonons with their ground state (6 atoms, 48 k-points): 12 min on 4 vCPUs (Intel Xeon Platinum 8488C)."]}}